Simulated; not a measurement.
{"material": "amorphous Nb₂Si₂O₉ on InGaSb₂", "family": "amorphous insulators on silicon, germanium and other cubic channels", "design": {"channel": "InGaSb2", "host": "Si", "guest": "Nb", "share": 0.5, "nitrogen": 0}, "what": "one periodic stack of amorphous Nb₂Si₂O₉ and InGaSb₂(001), with two interfaces", "formula": "Ga24In24Nb26O129Sb40Si26", "method": "A stack is periodic, with two abrupt interfaces on InGaSb₂(001), and has no native oxide, interlayer, hydrogen or fixed charge. Both of the channel's faces end in Ga and In. The insulator has just enough extra anions to take the electrons of the faces' cut bonds. The channel is an unstrained, ordered cell of eight atoms, and not a random alloy. The insulator was melted and quenched between the faces by the learned potential PET-MAD, with every mass set to 25 u, under restraints that keep the channel whole, its back bonds free of anions, the anions apart and the film unpolarised. Then r²SCAN relaxed it for up to about eight steps at one k-point, with the channel's inner planes held, and lined up the two sides by the potentials at their atoms. The insulator's edges are medians over 6 cells of the glass alone, which PET-MAD quenched and r²SCAN relaxed. They are from PBE0 with 1/ε∞ of exact exchange, in one snapshot of PET-MAD's zero-point and 300 K vibrations. The channel's edges are HSE06's at r²SCAN's lattice, with the valence edge raised as spin–orbit coupling raises r²SCAN's. The code is our DFT code, but for the channel's lattice and spin–orbit shift and the glass's ε∞, which are VASP's.", "check_against_measurements": {"summary": "This method failed its check, against internal photoemission from one group on 12 channels and photoemission from seven groups on silicon. Between channels, a change in the insulator's conduction edge over the channel's valence edge was 0.68 eV off (root mean square), where 0.5 was allowed and predicting no change gives 0.70. A change of insulator was 0.69 eV off for electrons, against 0.64, and 0.87 for holes, against 0.92. Without silica, both were about twice as far off as predicting no change. Against internal photoemission, the conduction edges of insulators other than silica lay 0.5 eV too low on silicon, on average, and 0.5 eV too high on germanium. Barriers for holes were 0.7 eV too high on average, and Al₂O₃'s and HfO₂'s on silicon 0.9 to 2.3 eV too high. Nine of the alloy channels weren't compared, SiGe among them. The channel's gap, which the barrier for electrons subtracts, is unchecked, as are the density, the permittivity and the bonds.", "properties": {}}, "caveats": ["The potential feels no long-range field, and it sets where the ions near the interface end up, and so the interface's dipole. Melting eight pairs again in r²SCAN moved their mean barriers by up to 0.7 eV, and the standard errors leave that out.", "A stack has a gap if r²SCAN gives it over 0.3 eV at its one k-point. The others are averaged in, and the mean is unsound if they are the majority.", "By our own rule, a cell is partly crystallised if its cations' strongest Bragg peak is over half a perfect crystal's. Glassy ones have 0.15 to 0.4 of it, and some lie between.", "The hybrid's gaps of these glasses can miss those of real films by about 2 eV either way. Silica's is 9.9 eV against a measured 8.9 (Afanas'ev and Stesmans, 2000)."], "caution": "Some of these results are doubtful; see the notes after them.", "this_stack": {"electron_barrier_ev": 2.475, "hole_barrier_ev": 4.092, "r2scan_gap_at_one_k_point_ev": 1.038}, "mean_of_all_stacks": {"electron_barrier_ev": 2.028, "hole_barrier_ev": 4.547, "percent_with_a_gap": 90.0}, "partly_crystallised": false, "strongest_bragg_peak_of_the_cations": 0.222, "mean_atom_of_the_channel_faces": {"bonds_to_insulator_anions": 2.125, "bonds_to_insulator_cations": 0.062, "bonds_along_the_face": 0.0, "share_with_under_four_bonds": 0.062}, "largest_force_left_ev_angstrom": 0.05, "quench_ps": 13.8, "structure_from_learned_potential": {"lattice_angstrom": [[12.697, 0.0, 0.0], [0.0, 12.697, 0.0], [0.0, 0.0, 36.684]], "sites_fractional": [["Ga", 0.038, 0.0155, 0.4316], ["In", 0.2135, 0.2247, 0.4264], ["Ga", 0.9897, 0.4541, 0.4322], ["In", 0.2906, 0.7993, 0.4283], ["Ga", 0.5506, 0.034, 0.423], ["In", 0.7535, 0.259, 0.4269], ["Ga", 0.5395, 0.491, 0.4366], ["In", 0.7376, 0.7722, 0.4419], ["Sb", 0.1162, 0.3727, 0.3825], ["Sb", 0.3881, 0.1304, 0.3909], ["Sb", 0.1168, 0.8697, 0.3885], ["Sb", 0.4036, 0.6288, 0.3966], ["Sb", 0.6172, 0.3757, 0.3842], ["Sb", 0.8944, 0.1247, 0.39], ["Sb", 0.626, 0.8731, 0.3852], ["Sb", 0.8851, 0.6285, 0.3982], ["Ga", 0.997, 0.2464, 0.3438], ["In", 0.2531, 0.0016, 0.3468], ["Ga", 0.9909, 0.7399, 0.3478], ["In", 0.2609, 0.512, 0.3483], ["Ga", 0.4963, 0.2493, 0.3447], ["In", 0.7589, 0.0067, 0.3458], ["Ga", 0.4997, 0.7491, 0.3458], ["In", 0.761, 0.512, 0.3482], ["Sb", 0.1164, 0.125, 0.3029], ["Sb", 0.3836, 0.375, 0.3029], ["Sb", 0.1164, 0.625, 0.3029], ["Sb", 0.3836, 0.875, 0.3029], ["Sb", 0.6164, 0.125, 0.3029], ["Sb", 0.8836, 0.375, 0.3029], ["Sb", 0.6164, 0.625, 0.3029], ["Sb", 0.8836, 0.875, 0.3029], ["Ga", 0.0, 0.0, 0.2596], ["In", 0.25, 0.25, 0.2596], ["Ga", 0.0, 0.5, 0.2596], ["In", 0.25, 0.75, 0.2596], ["Ga", 0.5, 0.0, 0.2596], ["In", 0.75, 0.25, 0.2596], ["Ga", 0.5, 0.5, 0.2596], ["In", 0.75, 0.75, 0.2596], ["Sb", 0.1164, 0.375, 0.2163], ["Sb", 0.3836, 0.125, 0.2163], ["Sb", 0.1164, 0.875, 0.2163], ["Sb", 0.3836, 0.625, 0.2163], ["Sb", 0.6164, 0.375, 0.2163], ["Sb", 0.8836, 0.125, 0.2163], ["Sb", 0.6164, 0.875, 0.2163], ["Sb", 0.8836, 0.625, 0.2163], ["Ga", 0.0, 0.25, 0.1731], ["In", 0.25, 0.0, 0.1731], ["Ga", 0.0, 0.75, 0.1731], ["In", 0.25, 0.5, 0.1731], ["Ga", 0.5, 0.25, 0.1731], ["In", 0.75, 0.0, 0.1731], ["Ga", 0.5, 0.75, 0.1731], ["In", 0.75, 0.5, 0.1731], ["Sb", 0.1164, 0.125, 0.1298], ["Sb", 0.3836, 0.375, 0.1298], ["Sb", 0.1164, 0.625, 0.1298], ["Sb", 0.3836, 0.875, 0.1298], ["Sb", 0.6164, 0.125, 0.1298], ["Sb", 0.8836, 0.375, 0.1298], ["Sb", 0.6164, 0.625, 0.1298], ["Sb", 0.8836, 0.875, 0.1298], ["Ga", 0.9976, 0.0019, 0.0889], ["In", 0.2349, 0.2675, 0.0836], ["Ga", 0.0029, 0.4977, 0.0845], ["In", 0.2586, 0.7383, 0.0868], ["Ga", 0.4994, 0.0013, 0.0898], ["In", 0.7444, 0.2557, 0.087], ["Ga", 0.4929, 0.5058, 0.0858], ["In", 0.7581, 0.7437, 0.0842], ["Sb", 0.1025, 0.384, 0.0307], ["Sb", 0.3837, 0.1289, 0.0499], ["Sb", 0.1108, 0.8637, 0.0511], ["Sb", 0.3694, 0.611, 0.0375], ["Sb", 0.605, 0.3767, 0.0451], ["Sb", 0.8766, 0.1207, 0.0484], ["Sb", 0.6111, 0.877, 0.048], ["Sb", 0.8943, 0.6183, 0.0397], ["Ga", 0.9461, 0.2596, 0.9994], ["In", 0.2343, 0.0039, 0.0143], ["Ga", 0.0354, 0.7384, 0.9992], ["In", 0.2249, 0.5251, 0.9782], ["Ga", 0.5195, 0.2138, 0.0027], ["In", 0.7429, 0.995, 0.003], ["Ga", 0.4863, 0.7582, 0.0069], ["In", 0.7552, 0.4764, 0.9999], ["O", 0.8454, 0.2779, 0.5505], ["O", 0.7809, 0.3918, 0.8228], ["Si", 0.7275, 0.1171, 0.8921], ["O", 0.9907, 0.5261, 0.7246], ["O", 0.0242, 0.7936, 0.9504], ["Nb", 0.955, 0.3966, 0.82], ["O", 0.9484, 0.0996, 0.5553], ["O", 0.4087, 0.8276, 0.509], ["O", 0.315, 0.3975, 0.9486], ["Nb", 0.2715, 0.6182, 0.8059], ["O", 0.6079, 0.1069, 0.7395], ["O", 0.5594, 0.3238, 0.8912], ["O", 0.9164, 0.3417, 0.7018], ["Nb", 0.8471, 0.3298, 0.5018], ["O", 0.6306, 0.0385, 0.6715], ["O", 0.4347, 0.2856, 0.8209], ["Nb", 0.55, 0.6441, 0.7796], ["O", 0.2438, 0.3052, 0.4764], ["O", 0.2486, 0.2056, 0.93], ["O", 0.8915, 0.8596, 0.8664], ["O", 0.1417, 0.117, 0.5298], ["O", 0.7226, 0.2842, 0.4841], ["O", 0.9634, 0.0327, 0.8335], ["O", 0.8775, 0.3762, 0.4487], ["Si", 0.798, 0.7749, 0.8729], ["Nb", 0.9925, 0.0487, 0.9503], ["Nb", 0.7333, 0.5804, 0.5003], ["Nb", 0.9995, 0.1045, 0.5063], ["O", 0.9778, 0.3677, 0.77], ["Nb", 0.1956, 0.3326, 0.6717], ["O", 0.68, 0.8772, 0.9414], ["Si", 0.2233, 0.0537, 0.8094], ["O", 0.687, 0.8388, 0.8727], ["Nb", 0.1262, 0.7277, 0.9221], ["O", 0.4003, 0.159, 0.7634], ["O", 0.9947, 0.9811, 0.4789], ["O", 0.0913, 0.4152, 0.8351], ["Nb", 0.0886, 0.6379, 0.7287], ["Si", 0.6855, 0.1006, 0.7045], ["O", 0.5305, 0.9967, 0.4733], ["Nb", 0.4398, 0.405, 0.8531], ["O", 0.7576, 0.4396, 0.8993], ["O", 0.9331, 0.4862, 0.9519], ["O", 0.778, 0.3949, 0.6513], ["O", 0.4337, 0.3661, 0.6144], ["Si", 0.1808, 0.4143, 0.493], ["O", 0.919, 0.5439, 0.8067], ["O", 0.1004, 0.0222, 0.9809], ["O", 0.0625, 0.2549, 0.6597], ["O", 0.5852, 0.9751, 0.6051], ["Nb", 0.3763, 0.9098, 0.9331], ["O", 0.1816, 0.5868, 0.768], ["O", 0.3929, 0.0523, 0.909], ["Si", 0.0021, 0.3978, 0.7278], ["Si", 0.4438, 0.353, 0.6587], ["O", 0.8927, 0.925, 0.7653], ["O", 0.2596, 0.8262, 0.925], ["O", 0.9731, 0.4219, 0.6222], ["O", 0.1258, 0.1368, 0.8092], ["O", 0.7472, 0.1875, 0.9285], ["Nb", 0.0984, 0.5064, 0.8806], ["O", 0.8021, 0.6752, 0.8457], ["O", 0.1904, 0.585, 0.9202], ["O", 0.8309, 0.0474, 0.8875], ["O", 0.2717, 0.5013, 0.4993], ["Si", 0.8467, 0.0432, 0.7609], ["O", 0.944, 0.1221, 0.7706], ["Nb", 0.4783, 0.3962, 0.9385], ["O", 0.5143, 0.8734, 0.6657], ["Nb", 0.6876, 0.3531, 0.8669], ["Si", 0.6406, 0.1412, 0.781], ["O", 0.0511, 0.5175, 0.5617], ["O", 0.1793, 0.5857, 0.8483], ["O", 0.6579, 0.0186, 0.5372], ["O", 0.3194, 0.9339, 0.4563], ["O", 0.5864, 0.7035, 0.9761], ["O", 0.6643, 0.1106, 0.4422], ["O", 0.752, 0.9144, 0.4714], ["O", 0.563, 0.7461, 0.7409], ["O", 0.16, 0.4292, 0.6394], ["O", 0.5538, 0.4093, 0.6723], ["O", 0.7984, 0.0563, 0.7197], ["O", 0.3255, 0.2525, 0.5637], ["O", 0.591, 0.4295, 0.8347], ["O", 0.0384, 0.274, 0.5792], ["Si", 0.3686, 0.1444, 0.6653], ["Si", 0.3623, 0.3734, 0.5778], ["O", 0.5677, 0.699, 0.8217], ["O", 0.157, 0.3499, 0.5308], ["Nb", 0.7104, 0.039, 0.4884], ["O", 0.3312, 0.1035, 0.8268], ["O", 0.338, 0.1173, 0.4991], ["O", 0.979, 0.246, 0.4941], ["O", 0.9458, 0.4611, 0.8755], ["O", 0.4263, 0.4214, 0.543], ["O", 0.4992, 0.8719, 0.9056], ["O", 0.7193, 0.5798, 0.7869], ["O", 0.6155, 0.3292, 0.9603], ["Si", 0.3979, 0.496, 0.5082], ["O", 0.0234, 0.7718, 0.7395], ["O", 0.7492, 0.0751, 0.7888], ["Si", 0.9975, 0.138, 0.8108], ["Nb", 0.69, 0.3658, 0.6871], ["O", 0.7951, 0.7793, 0.9961], ["Nb", 0.9318, 0.3131, 0.649], ["O", 0.826, 0.4724, 0.5161], ["Si", 0.5692, 0.9565, 0.5618], ["O", 0.8074, 0.3098, 0.9845], ["O", 0.0846, 0.4589, 0.4703], ["O", 0.8695, 0.9931, 0.9673], ["O", 0.3508, 0.766, 0.7083], ["Nb", 0.2466, 0.2127, 0.5227], ["O", 0.339, 0.3898, 0.68], ["O", 0.1185, 0.7929, 0.8742], ["O", 0.6622, 0.537, 0.4586], ["O", 0.3173, 0.0337, 0.9663], ["O", 0.4192, 0.858, 0.9777], ["O", 0.1547, 0.6462, 0.6889], ["O", 0.753, 0.5785, 0.9546], ["O", 0.0196, 0.9969, 0.9019], ["O", 0.1895, 0.9522, 0.8334], ["Nb", 0.1049, 0.4146, 0.5849], ["Si", 0.9279, 0.9813, 0.8713], ["O", 0.1238, 0.3686, 0.7169], ["O", 0.8351, 0.1048, 0.4947], ["O", 0.5463, 0.114, 0.8096], ["O", 0.1149, 0.122, 0.4526], ["O", 0.4283, 0.0497, 0.6437], ["O", 0.7051, 0.2207, 0.6903], ["O", 0.6543, 0.1511, 0.9906], ["O", 0.3205, 0.0944, 0.7026], ["Nb", 0.5267, 0.7332, 0.5173], ["O", 0.2703, 0.2101, 0.6488], ["O", 0.1441, 0.3825, 0.9076], ["Si", 0.3503, 0.0571, 0.743], ["O", 0.4317, 0.9582, 0.7398], ["O", 0.6544, 0.2701, 0.7802], ["O", 0.4927, 0.4876, 0.9731], ["O", 0.4388, 0.217, 0.9577], ["O", 0.8117, 0.6907, 0.4848], ["O", 0.9535, 0.2447, 0.8296], ["O", 0.2495, 0.0202, 0.7673], ["Si", 0.3516, 0.1339, 0.9399], ["Si", 0.8268, 0.6305, 0.8048], ["Si", 0.9274, 0.2124, 0.5763], ["O", 0.8643, 0.7317, 0.7817], ["Si", 0.9559, 0.8172, 0.7739], ["O", 0.8771, 0.2049, 0.617], ["O", 0.0087, 0.6256, 0.9014], ["O", 0.3968, 0.646, 0.78], ["Si", 0.144, 0.8332, 0.8331], ["Nb", 0.4654, 0.833, 0.7135], ["O", 0.4596, 0.4886, 0.8987], ["O", 0.4636, 0.2302, 0.6703], ["O", 0.4554, 0.4482, 0.4727], ["Nb", 0.8707, 0.545, 0.9152], ["O", 0.9805, 0.1936, 0.956], ["O", 0.5486, 0.4876, 0.7704], ["Si", 0.4277, 0.1659, 0.8067], ["O", 0.8107, 0.712, 0.912], ["O", 0.4329, 0.616, 0.5167], ["Si", 0.5393, 0.9855, 0.6459], ["O", 0.6308, 0.0341, 0.8959], ["O", 0.5922, 0.7457, 0.4739], ["O", 0.3598, 0.5019, 0.8287], ["O", 0.258, 0.4412, 0.5825], ["Si", 0.7091, 0.2449, 0.9651], ["O", 0.4559, 0.9973, 0.5467], ["O", 0.639, 0.6268, 0.5348], ["O", 0.2384, 0.7605, 0.8157], ["O", 0.3362, 0.3291, 0.8826], ["Nb", 0.7196, 0.7331, 0.9591], ["Si", 0.2552, 0.328, 0.9164], ["O", 0.7179, 0.2055, 0.8606], ["Nb", 0.4034, 0.9755, 0.4968], ["O", 0.5783, 0.8305, 0.5533], ["Si", 0.6228, 0.9074, 0.903], ["Nb", 0.6741, 0.4208, 0.7821], ["O", 0.7254, 0.4254, 0.7328], ["O", 0.154, 0.6758, 0.9784], ["O", 0.0399, 0.8263, 0.8073]]}, "structure_after_r2scan": {"lattice_angstrom": [[12.697, 0.0, 0.0], [0.0, 12.697, 0.0], [0.0, 0.0, 36.684]], "sites_fractional": [["Ga", 0.0359, 0.0146, 0.4318], ["In", 0.2157, 0.2206, 0.4267], ["Ga", 0.9889, 0.454, 0.4325], ["In", 0.29, 0.7948, 0.4281], ["Ga", 0.5477, 0.0329, 0.4231], ["In", 0.7521, 0.2552, 0.4266], ["Ga", 0.5367, 0.4944, 0.4357], ["In", 0.7372, 0.7697, 0.4416], ["Sb", 0.1159, 0.3696, 0.3833], ["Sb", 0.3885, 0.1306, 0.3906], ["Sb", 0.1155, 0.8666, 0.3893], ["Sb", 0.4039, 0.6289, 0.3955], ["Sb", 0.6163, 0.3735, 0.3846], ["Sb", 0.8948, 0.1248, 0.3902], ["Sb", 0.6242, 0.8722, 0.3858], ["Sb", 0.8852, 0.6281, 0.3985], ["Ga", 0.9969, 0.2461, 0.3435], ["In", 0.2521, 0.9996, 0.3475], ["Ga", 0.9909, 0.7396, 0.3475], ["In", 0.2589, 0.5094, 0.3486], ["Ga", 0.4967, 0.2494, 0.3443], ["In", 0.7584, 0.0056, 0.3462], ["Ga", 0.5003, 0.7502, 0.3452], ["In", 0.7598, 0.5104, 0.3486], ["Sb", 0.1164, 0.125, 0.3029], ["Sb", 0.3836, 0.375, 0.3029], ["Sb", 0.1164, 0.625, 0.3029], ["Sb", 0.3836, 0.875, 0.3029], ["Sb", 0.6164, 0.125, 0.3029], ["Sb", 0.8836, 0.375, 0.3029], ["Sb", 0.6164, 0.625, 0.3029], ["Sb", 0.8836, 0.875, 0.3029], ["Ga", 0.0, 0.0, 0.2596], ["In", 0.25, 0.25, 0.2596], ["Ga", 0.0, 0.5, 0.2596], ["In", 0.25, 0.75, 0.2596], ["Ga", 0.5, 0.0, 0.2596], ["In", 0.75, 0.25, 0.2596], ["Ga", 0.5, 0.5, 0.2596], ["In", 0.75, 0.75, 0.2596], ["Sb", 0.1164, 0.375, 0.2163], ["Sb", 0.3836, 0.125, 0.2163], ["Sb", 0.1164, 0.875, 0.2163], ["Sb", 0.3836, 0.625, 0.2163], ["Sb", 0.6164, 0.375, 0.2163], ["Sb", 0.8836, 0.125, 0.2163], ["Sb", 0.6164, 0.875, 0.2163], ["Sb", 0.8836, 0.625, 0.2163], ["Ga", 0.0, 0.25, 0.1731], ["In", 0.25, 0.0, 0.1731], ["Ga", 0.0, 0.75, 0.1731], ["In", 0.25, 0.5, 0.1731], ["Ga", 0.5, 0.25, 0.1731], ["In", 0.75, 0.0, 0.1731], ["Ga", 0.5, 0.75, 0.1731], ["In", 0.75, 0.5, 0.1731], ["Sb", 0.1164, 0.125, 0.1298], ["Sb", 0.3836, 0.375, 0.1298], ["Sb", 0.1164, 0.625, 0.1298], ["Sb", 0.3836, 0.875, 0.1298], ["Sb", 0.6164, 0.125, 0.1298], ["Sb", 0.8836, 0.375, 0.1298], ["Sb", 0.6164, 0.625, 0.1298], ["Sb", 0.8836, 0.875, 0.1298], ["Ga", 0.9977, 0.0017, 0.0884], ["In", 0.2361, 0.2665, 0.0836], ["Ga", 0.0032, 0.4973, 0.0838], ["In", 0.2561, 0.74, 0.0861], ["Ga", 0.4994, 0.001, 0.09], ["In", 0.7423, 0.2578, 0.0872], ["Ga", 0.4901, 0.5071, 0.0856], ["In", 0.7578, 0.7441, 0.0841], ["Sb", 0.1047, 0.3825, 0.0301], ["Sb", 0.3806, 0.1247, 0.0496], ["Sb", 0.1061, 0.8623, 0.049], ["Sb", 0.369, 0.6133, 0.0363], ["Sb", 0.6002, 0.3762, 0.0441], ["Sb", 0.8776, 0.1249, 0.048], ["Sb", 0.613, 0.8802, 0.0474], ["Sb", 0.8908, 0.6163, 0.039], ["Ga", 0.9454, 0.263, 0.9977], ["In", 0.2292, 0.0045, 0.0131], ["Ga", 0.0284, 0.7364, 0.9976], ["In", 0.2239, 0.5244, 0.9781], ["Ga", 0.5154, 0.2119, 0.0037], ["In", 0.7451, 0.0006, 0.0033], ["Ga", 0.4909, 0.7592, 0.0067], ["In", 0.7492, 0.4772, 0.999], ["O", 0.8409, 0.2796, 0.5498], ["O", 0.7813, 0.391, 0.8219], ["Si", 0.7273, 0.1177, 0.8917], ["O", 0.9978, 0.5267, 0.723], ["O", 0.0246, 0.7948, 0.9494], ["Nb", 0.9554, 0.3974, 0.8189], ["O", 0.9433, 0.1014, 0.5557], ["O", 0.4083, 0.8244, 0.5067], ["O", 0.3147, 0.3972, 0.9487], ["Nb", 0.2739, 0.6179, 0.8055], ["O", 0.6069, 0.1084, 0.7378], ["O", 0.5606, 0.3232, 0.8903], ["O", 0.9212, 0.3429, 0.7002], ["Nb", 0.8435, 0.3301, 0.5008], ["O", 0.6298, 0.0372, 0.6703], ["O", 0.4353, 0.2822, 0.8209], ["Nb", 0.5561, 0.645, 0.7815], ["O", 0.2403, 0.3019, 0.4766], ["O", 0.2493, 0.2047, 0.9302], ["O", 0.8913, 0.8629, 0.8659], ["O", 0.1366, 0.1179, 0.5306], ["O", 0.719, 0.2851, 0.4832], ["O", 0.9595, 0.0343, 0.8325], ["O", 0.8761, 0.3759, 0.4481], ["Si", 0.7988, 0.7765, 0.8717], ["Nb", 0.9897, 0.0544, 0.9487], ["Nb", 0.7304, 0.5799, 0.499], ["Nb", 0.994, 0.1044, 0.5065], ["O", 0.9795, 0.3689, 0.7688], ["Nb", 0.1986, 0.332, 0.6709], ["O", 0.6763, 0.874, 0.9398], ["Si", 0.2202, 0.0523, 0.8084], ["O", 0.6872, 0.8394, 0.8709], ["Nb", 0.127, 0.7269, 0.9216], ["O", 0.3967, 0.1591, 0.7628], ["O", 0.9918, 0.9809, 0.4789], ["O", 0.0921, 0.4143, 0.834], ["Nb", 0.0931, 0.6408, 0.7274], ["Si", 0.6852, 0.1002, 0.703], ["O", 0.5295, 0.9971, 0.4734], ["Nb", 0.4413, 0.4027, 0.8528], ["O", 0.7617, 0.4377, 0.8984], ["O", 0.9383, 0.4856, 0.9501], ["O", 0.782, 0.3988, 0.6508], ["O", 0.4391, 0.3568, 0.613], ["Si", 0.1794, 0.4112, 0.4934], ["O", 0.9195, 0.5443, 0.805], ["O", 0.0963, 0.0302, 0.98], ["O", 0.0664, 0.256, 0.6573], ["O", 0.581, 0.9696, 0.6045], ["Nb", 0.3769, 0.9091, 0.9321], ["O", 0.1883, 0.5903, 0.766], ["O", 0.3953, 0.0535, 0.9086], ["Si", 0.0065, 0.3983, 0.7268], ["Si", 0.4472, 0.3471, 0.6574], ["O", 0.8936, 0.9251, 0.7643], ["O", 0.2595, 0.8241, 0.9251], ["O", 0.9775, 0.4298, 0.6225], ["O", 0.1231, 0.1358, 0.8077], ["O", 0.7418, 0.1912, 0.9276], ["Nb", 0.0998, 0.5048, 0.8798], ["O", 0.8047, 0.6798, 0.8433], ["O", 0.192, 0.5843, 0.9195], ["O", 0.8341, 0.0519, 0.8887], ["O", 0.2719, 0.4967, 0.499], ["Si", 0.845, 0.0423, 0.7598], ["O", 0.9408, 0.123, 0.7694], ["Nb", 0.4784, 0.3985, 0.9384], ["O", 0.5158, 0.87, 0.6666], ["Nb", 0.6893, 0.3515, 0.8667], ["Si", 0.638, 0.1393, 0.7797], ["O", 0.0623, 0.522, 0.5619], ["O", 0.1794, 0.5845, 0.8474], ["O", 0.6552, 0.0143, 0.5369], ["O", 0.3225, 0.9324, 0.4539], ["O", 0.5929, 0.6991, 0.9781], ["O", 0.6628, 0.1087, 0.4419], ["O", 0.7501, 0.9135, 0.4706], ["O", 0.5681, 0.7517, 0.7442], ["O", 0.1618, 0.4324, 0.6404], ["O", 0.5573, 0.4034, 0.6709], ["O", 0.7969, 0.0537, 0.7184], ["O", 0.3259, 0.2459, 0.5634], ["O", 0.5926, 0.4273, 0.8341], ["O", 0.032, 0.2784, 0.5797], ["Si", 0.3676, 0.1408, 0.6646], ["Si", 0.3646, 0.3656, 0.5771], ["O", 0.5727, 0.6945, 0.8243], ["O", 0.1563, 0.3481, 0.5315], ["Nb", 0.7076, 0.0368, 0.488], ["O", 0.3284, 0.1016, 0.8258], ["O", 0.3326, 0.1134, 0.4982], ["O", 0.9762, 0.2448, 0.4934], ["O", 0.9471, 0.4628, 0.8735], ["O", 0.4264, 0.4156, 0.5423], ["O", 0.4975, 0.8721, 0.903], ["O", 0.7201, 0.5802, 0.786], ["O", 0.6169, 0.337, 0.9589], ["Si", 0.3979, 0.4923, 0.508], ["O", 0.0268, 0.7742, 0.7379], ["O", 0.7465, 0.0729, 0.7873], ["Si", 0.995, 0.1384, 0.8096], ["Nb", 0.6943, 0.3646, 0.6859], ["O", 0.801, 0.7817, 0.9936], ["Nb", 0.9365, 0.3165, 0.6473], ["O", 0.8233, 0.4727, 0.5151], ["Si", 0.5663, 0.9517, 0.561], ["O", 0.8051, 0.3117, 0.984], ["O", 0.0831, 0.4569, 0.471], ["O", 0.8673, 0.9977, 0.9659], ["O", 0.3598, 0.7576, 0.7107], ["Nb", 0.2436, 0.2093, 0.5227], ["O", 0.343, 0.3877, 0.6781], ["O", 0.1183, 0.7908, 0.8732], ["O", 0.6626, 0.537, 0.4563], ["O", 0.3176, 0.0315, 0.9658], ["O", 0.4255, 0.8561, 0.9754], ["O", 0.1572, 0.6519, 0.6873], ["O", 0.7566, 0.5781, 0.9533], ["O", 0.0219, 0.999, 0.9008], ["O", 0.1859, 0.951, 0.8323], ["Nb", 0.1072, 0.4158, 0.5853], ["Si", 0.9284, 0.9841, 0.871], ["O", 0.1277, 0.3655, 0.7165], ["O", 0.8319, 0.1042, 0.4946], ["O", 0.5433, 0.1089, 0.8078], ["O", 0.1144, 0.1201, 0.4522], ["O", 0.426, 0.0442, 0.6438], ["O", 0.7089, 0.2191, 0.6882], ["O", 0.6512, 0.1551, 0.99], ["O", 0.3174, 0.094, 0.702], ["Nb", 0.5241, 0.7294, 0.5164], ["O", 0.2712, 0.2081, 0.6476], ["O", 0.1452, 0.3813, 0.9069], ["Si", 0.3478, 0.0565, 0.7423], ["O", 0.4301, 0.9584, 0.7392], ["O", 0.6505, 0.2683, 0.7802], ["O", 0.4916, 0.4931, 0.9716], ["O", 0.439, 0.2157, 0.9581], ["O", 0.8115, 0.6895, 0.4846], ["O", 0.9527, 0.2456, 0.8283], ["O", 0.2469, 0.019, 0.7664], ["Si", 0.3525, 0.1327, 0.9398], ["Si", 0.8285, 0.6317, 0.803], ["Si", 0.9221, 0.2146, 0.5759], ["O", 0.8653, 0.7304, 0.7786], ["Si", 0.957, 0.8169, 0.7721], ["O", 0.8728, 0.2089, 0.6169], ["O", 0.0101, 0.6253, 0.9004], ["O", 0.4023, 0.648, 0.7828], ["Si", 0.1424, 0.8311, 0.8322], ["Nb", 0.4705, 0.8319, 0.7149], ["O", 0.462, 0.4885, 0.8976], ["O", 0.4643, 0.2247, 0.67], ["O", 0.4577, 0.4471, 0.4726], ["Nb", 0.8722, 0.5455, 0.9145], ["O", 0.9761, 0.1992, 0.9537], ["O", 0.5498, 0.4886, 0.7706], ["Si", 0.4257, 0.1634, 0.806], ["O", 0.8115, 0.7125, 0.9104], ["O", 0.4296, 0.6126, 0.5173], ["Si", 0.5378, 0.9811, 0.6456], ["O", 0.6322, 0.033, 0.8948], ["O", 0.5919, 0.7403, 0.4733], ["O", 0.3599, 0.4981, 0.8283], ["O", 0.2613, 0.4335, 0.5838], ["Si", 0.7059, 0.2486, 0.9645], ["O", 0.4531, 0.9926, 0.5458], ["O", 0.6361, 0.6231, 0.5337], ["O", 0.2375, 0.7594, 0.8149], ["O", 0.3383, 0.3281, 0.883], ["Nb", 0.7215, 0.7339, 0.9581], ["Si", 0.2564, 0.3269, 0.9165], ["O", 0.7177, 0.2035, 0.8592], ["Nb", 0.4009, 0.9735, 0.4959], ["O", 0.5758, 0.8261, 0.5525], ["Si", 0.6214, 0.9062, 0.9012], ["Nb", 0.6732, 0.4185, 0.7819], ["O", 0.7254, 0.4207, 0.7327], ["O", 0.1469, 0.6714, 0.9773], ["O", 0.0381, 0.8234, 0.8065]]}, "definitions": "The barrier for holes is the channel's valence edge less the insulator's, and that for electrons is the insulator's conduction edge less the channel's. By our own rule, the glass's valence edge passes over one filled level for every 20 anions, which in oxides usually puts it 0.2 to 0.7 eV under the highest, and with nitrogen can put it further. Its conduction edge passes over up to as many empty levels that are spread over fewer than ten atoms.", "notes_on_the_results": {"caveats": ["The channel has next to no gap in this calculation, and any that the real one has would lower the barrier for electrons."]}, "run_times": ["r²SCAN and HSE06 on the channel's crystal in our DFT code (8 atoms): 296 s on 16 vCPUs (Intel Xeon).", "melt, quench and vibrations of the glass with PET-MAD, 6 runs (104 atoms): 958 to 1,610 s each on 4 vCPUs (AMD EPYC, Intel Xeon).", "r²SCAN relaxation of the glass in our DFT code, 6 runs (104 atoms): 196 to 941 s each on 16 vCPUs (AMD EPYC, Intel Xeon).", "levels of the glass in our DFT code, once with HSE06 and twice with dielectric-dependent PBE0, 6 runs (104 atoms): 243 to 630 s each on 16 vCPUs (AMD EPYC, Intel Xeon).", "melt and quench of the insulator on the channel with PET-MAD, 10 runs (269 atoms): 855 to 1,498 s each on 16 vCPUs (AMD EPYC, Intel Xeon).", "r²SCAN relaxation of the stack in our DFT code, 10 runs (269 atoms): 431 to 799 s each on 16 vCPUs (AMD EPYC, Intel Xeon)."]}